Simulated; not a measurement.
{"formula": "MoTe2", "space_group": "P6_3/mmc", "property": "a dopant's or impurity's charge states, levels and formation energy", "of": {"defect": "P on Mo's site"}, "series": ["Guests on Mo's site in MoTe2 (P6_3/mmc)", "P on Mo's site in different crystals"], "results": {"r²SCAN+rVV10": {"method": {"name": "r²SCAN+rVV10 supercell at one k-point, searched from several starting structures in PBEsol, corrected for its size, and set against HSE06's band edges, with the energies of the states that are stable or nearly so from a larger supercell of 114 atoms at four k-points", "program": "VASP 6.6.1 for the supercells and the alignment of the band edges, and our DFT code for the host's permittivities, gap in HSE06 and competing phases, with our own scripts for the search, the relaxations and the size correction", "known_error": "As it's run here, 16 levels of single donors were 0.12 eV from measured ones on average, or 39% of their mean depth. It gave no value for 4 more, which may be the harder ones. The tests of the method as it's run here weren't blind: the calculation, and our rules for which values count, were refined after results on those cases had been seen, though nothing was fitted to them. With earlier builds and no larger supercell, a blind test missed our pass mark on 20 donors, whose depths were 0.15 eV from measured ones on average (75% of the mean depth). Formation energies were checked only for 8 interstitial 3d metals in Si, and were 0.43 eV (16%) from measured ones on average, and mostly too low.", "formation_energies": "They are VASP's, all lowered by 0.02 eV, which is our DFT code's difference from it on single points at a charge of 0, each with its own elements. That is because VASP's PAW files here are lighter."}, "values": {"host_band_gap_in_HSE06_eV": 1.19, "stable_charges": [1, 0, -1], "further_charges_may_be_stable": true, "transition_levels": [{"charges": "+1/0", "above_valence_band_eV": 0.3, "below_conduction_band_eV": 0.89}, {"charges": "0/-1", "above_valence_band_eV": 0.65, "below_conduction_band_eV": 0.54}], "formation_energy_with_fermi_level_at_valence_band_top_eV": {"+1": 2.38, "0": 2.68, "-1": 3.33}, "formation_energy_with_fermi_level_in_mid_gap_eV": 2.68, "growth_for_these_energies": {"favours_the_defect": "most", "chemical_potentials_from_elements_at_0_K_eV": {"P": -0.53, "Mo": -0.92}, "in_equilibrium_with": ["elemental Te", "solid MoP from the Materials Project"]}, "unpaired_electrons": {"+1": null, "0": 1, "-1": 0}, "capture_of_a_carrier": {"check_of_the_relaxation_energy": {"method": "r²SCAN+rVV10 in VASP, on its own structures, corrected for each cell's size", "in_the_first_supercell_at_one_k_point_eV": 0.05, "in_114_atoms_with_four_k_points_eV": 0.08}, "charge_before": -1, "captures": "hole", "zero_phonon_line_eV": 0.64, "relaxation_energy_eV": 0.05, "mean_phonon_energy_meV": null, "huang_rhys_factor": null, "classical_barrier_to_nonradiative_capture_eV": null, "emission_peak_if_radiative_eV": 0.6, "emission_width_at_300_K_eV": 0.12}}, "bader_charges": {"method": "Bader's partition of r²SCAN+rVV10's density in our DFT code, on VASP's structures and spins, in units of e. They are usually much smaller than formal charges.", "by_the_cell's_charge": {"+1": {"guest": -0.33, "atom_that_it_replaces": 0.68, "nearest_neighbours": [{"element": "Mo", "count": 2, "mean_charge": 0.74, "in_the_perfect_crystal": 0.68}, {"element": "Te", "count": 5, "mean_charge": -0.15, "in_the_perfect_crystal": -0.34}]}, "0": {"guest": -0.32, "atom_that_it_replaces": 0.68, "nearest_neighbours": [{"element": "Mo", "count": 2, "mean_charge": 0.73, "in_the_perfect_crystal": 0.68}, {"element": "Te", "count": 5, "mean_charge": -0.19, "in_the_perfect_crystal": -0.34}]}, "−1": {"guest": -0.32, "atom_that_it_replaces": 0.68, "nearest_neighbours": [{"element": "Mo", "count": 2, "mean_charge": 0.71, "in_the_perfect_crystal": 0.68}, {"element": "Te", "count": 5, "mean_charge": -0.21, "in_the_perfect_crystal": -0.34}]}, "−2": {"guest": -0.29, "atom_that_it_replaces": 0.68, "nearest_neighbours": [{"element": "Mo", "count": 2, "mean_charge": 0.7, "in_the_perfect_crystal": 0.68}, {"element": "Te", "count": 5, "mean_charge": -0.27, "in_the_perfect_crystal": -0.34}]}}}, "second_code": {"method": "Our DFT code repeated the stable states in r²SCAN+rVV10 as single points on VASP's structures and spins, with its own PAW files and its own energies of the elements. It then searched each for a lower electronic state, with the spin free and the atoms held. The structures, the band edges, any change in a larger supercell and any hydrogen-like estimate are taken from the first calculation, so those aren't checked.", "levels_above_valence_band": {"(+1/0)": {"VASP_eV": 0.3, "dft_eV": 0.31, "difference_as_percent_of_the_gap": 0.9}, "(0/−1)": {"VASP_eV": 0.65, "dft_eV": 0.66, "difference_as_percent_of_the_gap": 0.8}}, "formation_energy_from_the_elements_in_mid_gap": {"VASP_eV": 3.08, "dft_eV": 3.06, "difference_as_percent": -0.6}, "search_by_charge": {"+1": "It found no state more than 0.05 eV lower.", "0": "It found no state more than 0.05 eV lower.", "−1": "It found no state more than 0.05 eV lower.", "−2": "It found no state more than 0.05 eV lower."}}, "g0w0": {"method": "Our DFT code ran G₀W₀ from r²SCAN, without spin–orbit coupling, on the host's own cell, with a k-mesh of 5×5×2, and on the defect's closed shells, with the supercell's 54 sites and one k-point. A closed shell's quasiparticle gives the level with the atoms held, and our own code corrects that for the cell's size, taking its charge as a point. It also adds the change that treating the layers as dielectric slabs makes to r²SCAN+rVV10's level in that cell. VASP's energy of the relaxation that follows is added where an electron leaves, and subtracted where one arrives. A level that takes several electrons at once is the mean of its steps. These levels weren't converged in the cell's size or checked against measurements, and a d or f level can depend strongly on the functional from which G₀W₀ starts.", "host's_gap_eV": 1.09, "levels": {"(0/−1)": {"r²SCAN+rVV10's_level_as_percent_of_HSE06's_gap": 54, "G₀W₀'s_level_above_its_valence_band_eV": 0.54, "as_percent_of_its_gap": 49, "steps": [{"from_charge": -1, "to_charge": 0, "G₀W₀'s_level_with_the_atoms_held_eV": 0.52, "r²SCAN+rVV10's_relaxation_energy_eV": 0.05, "change_in_a_larger_supercell_eV": -0.03}]}}}}, "HSE06": {"method": {"name": "HSE06 supercell at one k-point, with the atoms relaxed from where r²SCAN+rVV10 left them after a search in PBEsol, and corrected for its size, with r²SCAN+rVV10's changes of energy in a larger supercell of 114 atoms at four k-points", "program": "Our DFT code, after the semilocal runs in VASP 6.6.1, with our own scripts for the search, the relaxations and the size correction", "known_error": "As it's run here, 19 levels of single donors were 0.10 eV from measured ones on average, or 32% of their mean depth. It gave no value for 1 more, which may be the harder ones. The tests of the method as it's run here weren't blind: the calculation, and our rules for which values count, were refined after results on those cases had been seen, though nothing was fitted to them. With an earlier build of VASP, no larger supercell and the atoms held, a blind test missed our pass mark on 20 donors, whose depths were 0.13 eV from measured ones on average (59% of the mean depth)."}, "values": {"host_band_gap_eV": 1.21, "stable_charges": [1, 0, -1], "further_charges_may_be_stable": true, "transition_levels": [{"charges": "+1/0", "above_valence_band_eV": 0.21, "below_conduction_band_eV": 1.0}, {"charges": "0/-1", "above_valence_band_eV": 0.59, "below_conduction_band_eV": 0.62}], "capture_of_a_carrier": {"check_of_the_relaxation_energy": {"method": "r²SCAN+rVV10 in VASP, on its own structures, corrected for each cell's size", "in_the_first_supercell_at_one_k_point_eV": 0.08, "in_114_atoms_with_four_k_points_eV": 0.09}, "charge_before": 0, "captures": "electron", "zero_phonon_line_eV": 0.62, "relaxation_energy_eV": 0.11, "mean_phonon_energy_meV": 18, "huang_rhys_factor": 6.1, "classical_barrier_to_nonradiative_capture_eV": 0.59, "emission_peak_if_radiative_eV": 0.51, "emission_width_at_300_K_eV": 0.18}}}, "DD-RSH-CAM": {"method": {"name": "DD-RSH-CAM supercell at one k-point, with the atoms relaxed from where r²SCAN+rVV10 left them after a search in PBEsol, and corrected for its size, with r²SCAN+rVV10's changes of energy in a larger supercell of 114 atoms at four k-points", "program": "Our DFT code, after the semilocal runs in VASP 6.6.1, with our own scripts for the search, the relaxations and the size correction", "known_error": "As it's run here, 20 levels of single donors were 0.15 eV from measured ones on average, or 50% of their mean depth, and mostly too deep. The tests of the method as it's run here weren't blind: the calculation, and our rules for which values count, were refined after results on those cases had been seen, though nothing was fitted to them. With an earlier build of VASP, no larger supercell and the atoms held, a blind test missed our pass mark on 17 donors, whose depths were 0.19 eV from measured ones on average (79% of the mean depth)."}, "values": {"host_band_gap_eV": 1.14, "stable_charges": [1, 0, -1], "further_charges_may_be_stable": true, "transition_levels": [{"charges": "+1/0", "above_valence_band_eV": 0.2, "below_conduction_band_eV": 0.94}, {"charges": "0/-1", "above_valence_band_eV": 0.59, "below_conduction_band_eV": 0.55}], "capture_of_a_carrier": {"check_of_the_relaxation_energy": {"method": "r²SCAN+rVV10 in VASP, on its own structures, corrected for each cell's size", "in_the_first_supercell_at_one_k_point_eV": 0.05, "in_114_atoms_with_four_k_points_eV": 0.08}, "charge_before": -1, "captures": "hole", "zero_phonon_line_eV": 0.59, "relaxation_energy_eV": 0.08, "mean_phonon_energy_meV": null, "huang_rhys_factor": null, "classical_barrier_to_nonradiative_capture_eV": null, "emission_peak_if_radiative_eV": 0.51, "emission_width_at_300_K_eV": 0.15}}}}, "agreement": "The functionals r²SCAN+rVV10, HSE06 and DD-RSH-CAM agree that this defect can turn positive (a donor level) or negative (an acceptor level), and that it is stable at a charge of +1, 0 and −1. A level counts here however deep it is, and needn't dope the crystal. Further charges may be stable in each. Of the levels that can be compared, (+1/0) differs most: r²SCAN+rVV10, HSE06 and DD-RSH-CAM put it 25%, 17% and 18% of the way up their gaps, and differ by 8% of the gap. These results aren't independent: the hybrids start from r²SCAN+rVV10's structures and spins, or from each other's, and try no other charge, and r²SCAN+rVV10 takes HSE06's band edges.", "formation_energy_from_the_elements_in_mid_gap": {"about": "The guest comes from its element at 0 K, and any atom that it replaces returns to its own, so no compound limits their chemical potentials. The Fermi level is in the middle of HSE06's gap, and each method has its own lowest charge there. The elements have r²SCAN's structures and magnetic orders in each method, but for weak moments and moves worth under 0.05 eV, and any change that r²SCAN found in a larger supercell is added in each. Unless it's noted otherwise, the r²SCAN and rev-vdW-DF2 values are VASP's, shifted by our DFT code's difference from it on single points in r²SCAN. The HSE06 value comes from the same code and supercells as its levels, with no dispersion forces. The rev-vdW-DF2 value comes from single points in VASP on r²SCAN's structures and spins, at each charge within 0.5 eV of the lowest in r²SCAN. HSE06's and rev-vdW-DF2's formation energies haven't been checked against measurements. The charge in mid-gap is 0 in r²SCAN+rVV10, −1 in HSE06, −1 in rev-vdW-DF2. HSE06's value rests on elemental Mo, and a hybrid is poorly suited to a metal with partly filled d bands.", "r²SCAN+rVV10": {"program": "VASP, shifted towards our DFT code", "charge": 0, "energy_eV": 3.06}, "HSE06": {"program": "our DFT code", "charge": -1, "energy_eV": 3.15, "by_charge_with_fermi_level_at_valence_band_top_eV": {"+1": 2.96, "0": 3.17, "−1": 3.76}}, "rev-vdW-DF2": {"program": "VASP, shifted towards our DFT code", "charge": -1, "energy_eV": 2.72}, "agreement": {"on_the_sign": "they agree", "spread_eV": 0.43, "spread_as_percent_of_the_mean_size": 14}}, "explaining_quantities": {"about": "These are for the first supercell, and the charges that came out stable, except those whose energy is only an estimate. Each functional relaxes from the last one's structure, and stops once it's predicted to gain under 8 meV more (16 in r²SCAN, after its first step), so distances may be a few hundredths of an Å off its own minimum, or still the last one's. One k-point can split bonds that should be equal, by as much as 6% for a soft centre in a narrow gap, and so a splitting of that size doesn't show a real distortion. A guest's move off its site may be false too. Orbitals are Kohn–Sham ones at the supercell's one k-point, which misses the band edges, and count from that functional's own valence-band top with no correction for the cell's charge, so they aren't transition levels. The nearest atoms needn't all be bonded.", "host_band_edges_on_r²SCAN+rVV10's_structure_with_the_mean_potentials_aligned": {"r²SCAN+rVV10": {"valence_band_top_eV": 0.0, "conduction_band_bottom_eV": 0.86}, "HSE06": {"valence_band_top_eV": -0.25, "conduction_band_bottom_eV": 0.94}}, "host_static_permittivity_in_r²SCAN_principal_values": [8.9, 20.4, 20.4], "r²SCAN+rVV10": {"moments_and_shares": "within VASP's atomic spheres", "nearest_atoms_of_the_replaced_atom_Å": {"Te": [2.71, 2.71, 2.72, 2.72, 2.72, 2.72]}, "by_charge": {"+1": {"is_settled": false, "nearest_atoms_Å": {"Te": [2.62, 2.62, 2.63, 2.63, 3.15], "Mo": [2.7, 2.72]}, "guest_off_its_site_Å": 1.09, "largest_move_of_a_host_atom_Å": 0.53, "the_cell's_moment_μB": 2, "moment_on_the_guest_μB": 0.01, "highest_filled_orbital": {"eV": -0.08, "percent_on_the_guest": 0}, "lowest_empty_orbital": {"eV": 0.23, "percent_on_the_guest": 3}}, "0": {"nearest_atoms_Å": {"Te": [2.62, 2.62, 2.64, 2.64, 3.05], "Mo": [2.72, 2.74]}, "guest_off_its_site_Å": 1.05, "largest_move_of_a_host_atom_Å": 0.57, "the_cell's_moment_μB": 1, "moment_on_the_guest_μB": -0.01, "highest_filled_orbital": {"eV": 0.23, "percent_on_the_guest": 2}, "lowest_empty_orbital": {"eV": 0.49, "percent_on_the_guest": 1}}, "-1": {"nearest_atoms_Å": {"Te": [2.61, 2.62, 2.63, 2.63, 3.0], "Mo": [2.73, 2.76]}, "guest_off_its_site_Å": 1.02, "largest_move_of_a_host_atom_Å": 0.58, "the_cell's_moment_μB": 0, "highest_filled_orbital": {"eV": 0.39, "percent_on_the_guest": 1}, "lowest_empty_orbital": {"eV": 1.03, "percent_on_the_guest": 4}}, "-2": {"is_settled": false, "nearest_atoms_Å": {"Te": [2.63, 2.63, 2.64, 2.65, 3.13], "Mo": [2.74, 2.77]}, "guest_off_its_site_Å": 1.0, "largest_move_of_a_host_atom_Å": 0.41, "the_cell's_moment_μB": 1, "moment_on_the_guest_μB": 0.03, "highest_filled_orbital": {"eV": 0.9, "percent_on_the_guest": 5}, "lowest_empty_orbital": {"eV": 1.11, "percent_on_the_guest": 0}}}}, "HSE06": {"moments_and_shares": "Hirshfeld's and Voronoi's, in our DFT code", "nearest_atoms_of_the_replaced_atom_Å": {"Te": [2.7, 2.7, 2.71, 2.71, 2.71, 2.71]}, "by_charge": {"+1": {"nearest_atoms_Å": {"Te": [2.6, 2.6, 2.6, 2.61, 3.16], "Mo": [2.7, 2.72]}, "guest_off_its_site_Å": 1.1, "largest_move_of_a_host_atom_Å": 0.53, "the_cell's_moment_μB": 2, "moment_on_the_guest_μB": 0.04, "highest_filled_orbital": {"eV": -0.1, "percent_on_the_guest": 1}, "lowest_empty_orbital": {"eV": 0.5, "percent_on_the_guest": 6}}, "0": {"nearest_atoms_Å": {"Te": [2.6, 2.6, 2.62, 2.62, 3.04], "Mo": [2.72, 2.74]}, "guest_off_its_site_Å": 1.06, "largest_move_of_a_host_atom_Å": 0.58, "the_cell's_moment_μB": 1, "moment_on_the_guest_μB": 0.0, "highest_filled_orbital": {"eV": 0.22, "percent_on_the_guest": 5}, "lowest_empty_orbital": {"eV": 0.85, "percent_on_the_guest": 1}}, "-1": {"nearest_atoms_Å": {"Te": [2.6, 2.6, 2.6, 2.6, 2.98], "Mo": [2.73, 2.75]}, "guest_off_its_site_Å": 1.04, "largest_move_of_a_host_atom_Å": 0.61, "the_cell's_moment_μB": 0, "highest_filled_orbital": {"eV": 0.39, "percent_on_the_guest": 1}, "lowest_empty_orbital": {"eV": 1.41, "percent_on_the_guest": 4}}, "-2": {"is_settled": false, "nearest_atoms_Å": {"Te": [2.62, 2.62, 2.62, 2.63, 3.14], "Mo": [2.74, 2.77]}, "guest_off_its_site_Å": 1.0, "largest_move_of_a_host_atom_Å": 0.39, "the_cell's_moment_μB": 1, "moment_on_the_guest_μB": 0.04, "highest_filled_orbital": {"eV": 0.96, "percent_on_the_guest": 7}, "lowest_empty_orbital": {"eV": 1.45, "percent_on_the_guest": 0}}}}, "DD-RSH-CAM": {"moments_and_shares": "Hirshfeld's and Voronoi's, in our DFT code", "nearest_atoms_of_the_replaced_atom_Å": {"Te": [2.7, 2.7, 2.71, 2.71, 2.71, 2.71]}, "by_charge": {"+1": {"nearest_atoms_Å": {"Te": [2.61, 2.61, 2.61, 2.61, 3.15], "Mo": [2.7, 2.72]}, "guest_off_its_site_Å": 1.1, "largest_move_of_a_host_atom_Å": 0.53, "the_cell's_moment_μB": 2, "moment_on_the_guest_μB": 0.03, "highest_filled_orbital": {"eV": -0.04, "percent_on_the_guest": 2}, "lowest_empty_orbital": {"eV": 0.51, "percent_on_the_guest": 5}}, "0": {"nearest_atoms_Å": {"Te": [2.61, 2.61, 2.63, 2.63, 3.04], "Mo": [2.72, 2.73]}, "guest_off_its_site_Å": 1.07, "largest_move_of_a_host_atom_Å": 0.59, "the_cell's_moment_μB": 1, "moment_on_the_guest_μB": 0.0, "highest_filled_orbital": {"eV": 0.24, "percent_on_the_guest": 4}, "lowest_empty_orbital": {"eV": 0.78, "percent_on_the_guest": 1}}, "-1": {"nearest_atoms_Å": {"Te": [2.6, 2.6, 2.61, 2.61, 2.98], "Mo": [2.73, 2.75]}, "guest_off_its_site_Å": 1.04, "largest_move_of_a_host_atom_Å": 0.61, "the_cell's_moment_μB": 0, "highest_filled_orbital": {"eV": 0.39, "percent_on_the_guest": 1}, "lowest_empty_orbital": {"eV": 1.35, "percent_on_the_guest": 4}}, "-2": {"is_settled": false, "nearest_atoms_Å": {"Te": [2.63, 2.63, 2.63, 2.63, 3.14], "Mo": [2.74, 2.77]}, "guest_off_its_site_Å": 1.0, "largest_move_of_a_host_atom_Å": 0.4, "the_cell's_moment_μB": 1, "moment_on_the_guest_μB": 0.04, "highest_filled_orbital": {"eV": 0.88, "percent_on_the_guest": 6}, "lowest_empty_orbital": {"eV": 1.41, "percent_on_the_guest": 0}}}}}, "structure": {"host": {"relaxed_in": "r²SCAN+rVV10", "relaxed_by": "our DFT code", "cell": {"a": 3.542, "c": 14.181}, "sites": [["Mo", "2c", "1/3", "2/3", 0.25], ["Te", "4f", "1/3", "2/3", 0.6235]], "starting_structure": "a measured one from the Crystallography Open Database"}, "defect_in_r²SCAN+rVV10": {"supercell_vectors_Å": [[10.627, 0.0, 0.0], [5.313, 9.203, 0.0], [0.0, 0.0, 14.181]], "the_16_nearest_atoms_from_the_guest_by_charge_Å": {"+1, not settled": [["Te", 0.95, -1.69, -1.76], ["Te", -0.98, 1.67, -1.77], ["Te", -1.02, 1.54, 1.86], ["Te", 0.83, -1.66, 1.86], ["Mo", 0.86, 2.56, 0.1], ["Mo", 2.66, -0.54, 0.1], ["Te", -2.52, -1.46, -1.19], ["Te", 2.64, 1.52, -1.71], ["Te", 2.62, 1.51, 1.92], ["Te", -2.82, -1.64, 1.95], ["Mo", -2.74, 2.64, 0.1], ["Mo", 0.91, -3.7, 0.1], ["Mo", -4.61, -0.54, 0.19], ["Mo", -2.75, -3.74, 0.19], ["Te", 0.85, 4.6, -1.7], ["Te", 4.41, -1.56, -1.71]], "0": [["Te", 0.99, -1.67, -1.76], ["Te", -0.95, 1.7, -1.76], ["Te", 0.85, -1.64, 1.89], ["Te", -0.99, 1.55, 1.89], ["Mo", 0.87, 2.58, 0.12], ["Mo", 2.68, -0.54, 0.13], ["Te", -2.45, -1.42, -1.13], ["Te", 2.65, 1.53, -1.67], ["Te", 2.63, 1.52, 1.93], ["Mo", -2.69, 2.63, 0.12], ["Mo", 0.93, -3.66, 0.12], ["Te", -2.8, -1.63, 2.02], ["Mo", -2.71, -3.7, 0.23], ["Mo", -4.56, -0.52, 0.23], ["Te", -4.44, 1.5, -1.62], ["Te", -0.92, -4.61, -1.63]], "-1": [["Te", 1.01, -1.66, -1.75], ["Te", -0.94, 1.71, -1.75], ["Te", 0.85, -1.62, 1.88], ["Te", -0.99, 1.54, 1.89], ["Mo", 0.87, 2.58, 0.13], ["Mo", 2.7, -0.54, 0.14], ["Te", -2.41, -1.4, -1.11], ["Te", 2.66, 1.53, -1.66], ["Te", 2.65, 1.53, 1.95], ["Mo", -2.67, 2.64, 0.13], ["Mo", 0.94, -3.64, 0.13], ["Te", -2.83, -1.64, 2.17], ["Mo", -2.69, -3.67, 0.24], ["Mo", -4.52, -0.51, 0.24], ["Te", -4.42, 1.5, -1.61], ["Te", -0.91, -4.59, -1.61]], "-2, not settled": [["Te", 1.01, -1.65, -1.78], ["Te", -0.92, 1.7, -1.79], ["Te", 0.89, -1.61, 1.89], ["Te", -0.94, 1.57, 1.91], ["Mo", 0.88, 2.59, 0.1], ["Mo", 2.72, -0.56, 0.1], ["Te", -2.46, -1.44, -1.29], ["Te", 2.68, 1.53, -1.67], ["Te", 2.66, 1.52, 1.9], ["Mo", -2.65, 2.64, 0.11], ["Mo", 0.96, -3.64, 0.11], ["Te", -2.79, -1.63, 2.11], ["Mo", -4.5, -0.52, 0.19], ["Mo", -2.67, -3.65, 0.19], ["Te", -4.39, 1.51, -1.64], ["Te", -0.88, -4.59, -1.64]]}}}, "notes": {"on all the methods": ["Charges from +1 to −3 were calculated, in a supercell of 54 atoms whose images lie 10.6 Å apart. There, at one mean-value k-point, away from Γ, VASP relaxed 92 defect structures with PBEsol, and then, with r²SCAN+rVV10, the best at each charge that the defect held. A relaxation stops, often at its first step in the second functional, once it is predicted to gain under 4 meV more in the first or 8 meV in the second (16 after its first step), and that gain is counted. One that runs out of steps may have up to 50 meV left. The size correction (after Kumagai and Oba) uses a static permittivity of 9 to 20 by axis. That correction takes the crystal as uniform, and served for the search's comparisons of sites, structures and spins in PBEsol and r²SCAN+rVV10, and for relaxation energies. For the formation energies and levels it was then replaced, in each functional and supercell, by a like correction for a Gaussian charge in a stack of dielectric slabs, one for each layer, with 0.5 Å of vacuum between them and the same overall permittivities. That includes a dipole across the nearest gap between layers, whose size was matched to the far atoms' potentials. None of the tests against measurements used the slabs. Of the structures in PBEsol, 60 began from random distortions, at charges of +1, 0, −1, −2 and −3. Where PBEsol left other forms near the best there, the lowest few were relaxed in r²SCAN+rVV10 too. Last, three in PBEsol began from the best structure of a nearby charge. That stage found no clearly lower state that is counted.", "Only the nearest neighbours are listed, so longer bonds may be left out.", "Every value leaves out spin–orbit coupling, which in r²SCAN+rVV10 hardly changes the host's gap.", "The host was relaxed with its symmetry kept. On a coarser k-mesh that both codes took, VASP's gap with the supercell's PAW files differs from our DFT code's in HSE06 by −0.004 eV (−0.3%), and in DD-RSH-CAM by +0.008 eV (+0.7%).", "DD-RSH-CAM's share of exact exchange comes from the electronic permittivity in r²SCAN, and wasn't made self-consistent. Fitted to the screening in the random-phase approximation on r²SCAN's bands, its inverse range is 1.32 Å⁻¹.", "The search can still miss a lower structure. In 91 settled defects of a random sample, twelve further random starting structures at each charge that they held lowered the least energy at some Fermi level by over 0.1 eV in 11, in r²SCAN's first supercell. The median of those falls was 0.4 eV (17% of the gap), and the largest 1.9 eV. Counting unstable charges too, 27 of 424 states fell by over 0.1 eV. This record's values include no such further random structures.", "To scale any error here, 0.1 eV is 8.4% of this crystal's gap in HSE06. The tests and other runs of ours that the methods' notes cite mostly used earlier builds of the programs."], "on r²SCAN+rVV10": ["Aligned by the mean electrostatic potential, HSE06's valence-band top lies 0.25 eV below r²SCAN+rVV10's, and its conduction-band bottom 0.08 eV above r²SCAN+rVV10's, whose gap is 0.86 eV with the supercell's settings. Unless it is said below, a deep level stays put while those edges move, so its depth changes by that edge's shift.", "With r²SCAN+rVV10, VASP also relaxed the states that are stable or nearly so in a larger supercell, of 114 atoms whose images lie 15.4 Å apart, and corrected them likewise. That changed their energies by +0.21 eV at +1, +0.07 eV at 0, +0.04 eV at −1 and −0.11 eV at −2. In that cell they and the perfect crystal were last relaxed with four k-points in place of one, which by itself changed their energies by up to 0.01 eV. The results include those changes, while the structures and the relaxation that follows a capture are the first cell's. Any other charge takes the change of the nearest one that was repeated. Counting from the valence-band top, the first cell alone gave (+1/0) at 0.44 eV; (0/−1) at 0.68 eV. Not all of that is settled. A still larger cell might move (+1/0) and (−1/−2) by up to as much again, either way.", "At a charge of +1, with two unpaired electrons and 57% of the atoms' spin on two Mo and one Te, it has 5 Te at 2.62 to 3.15 Å and 2 Mo at 2.71 Å, where Mo had 6 Te at 2.72 Å (of which 1 Te is now 3.80 Å away), and lies 1.1 Å off the site. At a charge of 0, with one unpaired electron and 54% of the atoms' spin on two Mo and one Te, it has 5 Te at 2.62 to 3.05 Å and 2 Mo at 2.73 Å, where Mo had 6 Te at 2.72 Å (of which 1 Te is now 3.82 Å away), and lies 1.1 Å off the site. At a charge of −1, it has 5 Te at 2.61 to 3.00 Å and 2 Mo at 2.73 to 2.76 Å, where Mo had 6 Te at 2.72 Å (of which 1 Te is now 3.93 Å away), and lies 1.0 Å off the site. At a charge of −2, with one unpaired electron and 56% of the atoms' spin on three Mo, it has 5 Te at 2.63 to 3.13 Å and 2 Mo at 2.74 to 2.77 Å, where Mo had 6 Te at 2.72 Å (of which 1 Te is now 3.86 Å away), and lies 1.0 Å off the site.", "At a charge of −1 the defect can capture a hole from the valence-band top, which frees 0.64 eV. The atoms then move, by 2.2 amu^½ Å in mass-weighted distance, and give 0.05 eV to phonons, so the emission peaks at 0.60 eV. They relax too little within the cell for the phonons' energy to be told from noise, but by a classical estimate the band is 0.12 eV wide at half its height at 300 K. As it came, that energy is 18 meV, for a Huang–Rhys factor of 2.7, which is only for information. The two states' parabolas cross 1.8 eV up, which is the classical barrier to capture without light. Any error in HSE06's gap passes into these energies. With so little relaxation the barrier can't be told from noise either. In our tests of an earlier version of this method in GaN, emission peaks were 0.15 to 0.9 eV too low, or 4 to 26% of its gap.", "Each layer's mean position in its plane was held, since in a supercell one defect can make whole layers slide, as it couldn't in a large crystal. The spin isn't settled, since in the first supercell, with no unpaired electrons the charge of +1 lies only about 0.09 eV higher than with two.", "At a charge of −2 the last electron lies on the host, is repelled by the defect, and is bound by less than the conduction-band bottom moves from r²SCAN to HSE06, so that charge isn't counted. Whether a charge more negative than −1 is stable isn't known, since that turns on an energy that this method can't give.", "These numbers aren't settled, and are only for information. With the Fermi level at the valence-band top, the formation energy came out at 4.51 eV at a charge of −2 and 6.06 eV at −3. Counted from the valence-band top, the runs put the level (−1/−2) at 1.18 eV.", "The chemical potentials rest on energies at 0 K in r²SCAN+rVV10, by our DFT code, of the elements, the host and any competing phases, each relaxed within its symmetry and searched for lower magnetic states in small cells. Those phases were picked from lists of known and predicted crystals by earlier calculations and learned potentials' estimates, so one may have been missed. Unmeasured cells that seem to be only the host with a little of the guest weren't counted."], "on HSE06": ["Our DFT code then relaxed the perfect cell and eight of the defect's structures in HSE06, on the same lattice but without dispersion forces. The perfect cell's atoms moved by up to 0.02 Å, which gained 0.13 eV, and the defect's structures were given the same moves beforehand. The valence-band top and the gap of 1.21 eV are HSE06's by our DFT code for the crystal's own cell, whose atoms were relaxed likewise, but on a k-mesh and with its symmetry kept. That widened the gap by 0.02 eV.", "A charge of −2 isn't counted, since in r²SCAN the last carrier at −2 lies on the host, and is repelled by the defect.", "At each structure's end our DFT code searched for a lower electronic state, with the net spin free. The atoms were held in that search, so it can miss a state that is lower only once they have moved. At a charge of −3 it found a state 0.08 eV lower, with a net moment of 0.0 μB, which isn't counted, since the host's atoms take moments in it.", "With r²SCAN+rVV10, VASP also relaxed the states that are stable or nearly so in a larger supercell, of 114 atoms whose images lie 15.4 Å apart, and corrected them likewise. That changed their energies by +0.21 eV at +1, +0.07 eV at 0, +0.04 eV at −1 and −0.11 eV at −2. In that cell they and the perfect crystal were last relaxed with four k-points in place of one, which by itself changed their energies by up to 0.01 eV. HSE06 wasn't run in that cell, and its energies at those charges are given the same changes. A still larger cell might move a level by up to as much again, either way. Any other charge takes the change of the nearest one that was repeated.", "As the Fermi level rises through the gap, the defect's charge seems to go from +1 to 0, then −1, then −2. (+1/0) lies 0.21 eV above the valence-band top and 1.00 eV below the conduction-band bottom. (0/−1) lies 0.59 eV above the valence-band top and 0.62 eV below the conduction-band bottom. (−1/−2) isn't settled, and came out 1.06 eV above the valence-band top and 0.15 eV below the conduction-band bottom.", "Counting from the valence-band top, the study from r²SCAN+rVV10's energies, in HSE06's gap of 1.19 eV on r²SCAN's structure, has (+1/0) at 0.30 eV; (0/−1) at 0.64 eV; (−1/−2) at 1.18 eV. Not all of that study's levels are settled.", "At a charge of +1, with two unpaired electrons and 52% of the atoms' spin on two Mo and one Te, it has 5 Te at 2.60 to 3.16 Å and 2 Mo at 2.71 Å, where Mo had 6 Te at 2.71 Å (of which 1 Te is now 3.81 Å away), and lies 1.1 Å off the site. At a charge of 0, with one unpaired electron and 76% of the atoms' spin on two Te and four Mo, it has 5 Te at 2.60 to 3.04 Å and 2 Mo at 2.73 Å, where Mo had 6 Te at 2.71 Å (of which 1 Te is now 3.83 Å away), and lies 1.1 Å off the site. At a charge of −1, it has 5 Te at 2.60 to 2.98 Å and 2 Mo at 2.74 Å, where Mo had 6 Te at 2.71 Å (of which 1 Te is now 3.97 Å away), and lies 1.0 Å off the site. At a charge of −2, with one unpaired electron and 77% of the atoms' spin on four Mo and one Te, it has 5 Te at 2.62 to 3.14 Å and 2 Mo at 2.74 to 2.77 Å, where Mo had 6 Te at 2.71 Å (of which 1 Te is now 3.86 Å away), and lies 1.0 Å off the site.", "The defect's own relaxation in HSE06 gained 0.02 eV at +1, 0.01 eV at 0, 0.01 eV at −1, 0.03 eV at −2 and 0.01 eV at −3.", "At a charge of 0 the defect can capture an electron from the conduction-band bottom, which frees 0.62 eV. The atoms then move, by 2.5 amu^½ Å in mass-weighted distance, and give 0.11 eV to phonons, so the emission peaks at 0.51 eV. By the forces that set off that motion, the phonons' mean energy is 18 meV, and so the Huang–Rhys factor is 6.1. That makes the band 0.11 eV wide at half its height in the cold, and 0.18 eV at 300 K. The two states' parabolas cross 0.59 eV up, which is the classical barrier to capture without light. Any error in HSE06's gap passes into these energies. Stiff modes rule the phonons' mean energy, so the Huang–Rhys factor is a lower bound. This hybrid's light, as it's calculated here, wasn't checked against measurement.", "Each layer's mean position in its plane was held, since in a supercell one defect can make whole layers slide, as it couldn't in a large crystal. That near the conduction-band bottom, and at so high a charge, (−1/−2) may not lie in the gap at all, given the error of the correction for the cell's size.", "The search can miss holes that are trapped on separate anions, and the hybrid was given a further start for them only where its notes say so, on one choice of atoms. So a state with several holes may lie lower than any here, by some tenths of an eV or more, which would move or add levels on the valence band's side."], "on DD-RSH-CAM": ["Our DFT code then relaxed the perfect cell and eight of the defect's structures in DD-RSH-CAM, on the same lattice but without dispersion forces. The perfect cell's atoms moved by up to 0.02 Å, which gained 0.09 eV, and the defect's structures were given the same moves beforehand. The valence-band top and the gap of 1.14 eV are DD-RSH-CAM's by our DFT code for the crystal's own cell, whose atoms were relaxed likewise, but on a k-mesh and with its symmetry kept. That widened the gap by 0.01 eV. DD-RSH-CAM's share of exact exchange falls from 100% at short range to 6% at long range, which is the inverse of the crystal's electronic permittivity, and is half way between at 0.4 Å. Where a band edge is made of d levels whose shell isn't full, DD-RSH-CAM's gap can be far too wide: by 1 to 3 eV in the monoxides from MnO to NiO (Liu et al., 2020, J. Phys.: Condens. Matter 32, 015502). In our tests it is 0.7 eV too wide in TiO₂, whose shell is empty, and in LiCoO₂, whose cobalt has no moment, it is 6.5 eV where HSE06 gives 4.2.", "A charge of −2 isn't counted, since in r²SCAN the last carrier at −2 lies on the host, and is repelled by the defect.", "At each structure's end our DFT code searched for a lower electronic state, with the net spin free. The atoms were held in that search, so it can miss a state that is lower only once they have moved. At a charge of −3 that search didn't finish.", "With r²SCAN+rVV10, VASP also relaxed the states that are stable or nearly so in a larger supercell, of 114 atoms whose images lie 15.4 Å apart, and corrected them likewise. That changed their energies by +0.21 eV at +1, +0.07 eV at 0, +0.04 eV at −1 and −0.11 eV at −2. In that cell they and the perfect crystal were last relaxed with four k-points in place of one, which by itself changed their energies by up to 0.01 eV. DD-RSH-CAM wasn't run in that cell, and its energies at those charges are given the same changes. A still larger cell might move a level by up to as much again, either way. Any other charge takes the change of the nearest one that was repeated.", "As the Fermi level rises through the gap, the defect's charge seems to go from +1 to 0, then −1, then −2. (+1/0) lies 0.20 eV above the valence-band top and 0.94 eV below the conduction-band bottom. (0/−1) lies 0.59 eV above the valence-band top and 0.55 eV below the conduction-band bottom. (−1/−2) isn't settled, and came out 0.98 eV above the valence-band top and 0.16 eV below the conduction-band bottom.", "Counting from the valence-band top, the study from r²SCAN+rVV10's energies, in HSE06's gap of 1.2 eV, has (+1/0) at 0.30 eV; (0/−1) at 0.64 eV; (−1/−2) at 1.18 eV. That puts (+1/0) 0.89 eV, (0/−1) 0.54 eV and (−1/−2) 0.01 eV below HSE06's conduction-band bottom. Not all of that study's levels are settled.", "At a charge of +1, with two unpaired electrons and 48% of the atoms' spin on two Mo and one Te, it has 5 Te at 2.61 to 3.15 Å and 2 Mo at 2.71 Å, where Mo had 6 Te at 2.71 Å (of which 1 Te is now 3.82 Å away), and lies 1.1 Å off the site. At a charge of 0, with one unpaired electron and 73% of the atoms' spin on four Mo and one Te, it has 5 Te at 2.61 to 3.04 Å and 2 Mo at 2.73 Å, where Mo had 6 Te at 2.71 Å (of which 1 Te is now 3.85 Å away), and lies 1.1 Å off the site. At a charge of −1, it has 5 Te at 2.60 to 2.98 Å and 2 Mo at 2.74 Å, where Mo had 6 Te at 2.71 Å (of which 1 Te is now 3.97 Å away), and lies 1.0 Å off the site. At a charge of −2, with one unpaired electron and 70% of the atoms' spin on four Mo, it has 5 Te at 2.63 to 3.14 Å and 2 Mo at 2.74 to 2.77 Å, where Mo had 6 Te at 2.71 Å (of which 1 Te is now 3.86 Å away), and lies 1.0 Å off the site.", "The defect's own relaxation in DD-RSH-CAM gained 0.01 eV at +1, 0.02 eV at 0, 0.01 eV at −1, 0.03 eV at −2 and 0.00 eV at −3.", "At a charge of −1 the defect can capture a hole from the valence-band top, which frees 0.59 eV. The atoms then move, by 2.3 amu^½ Å in mass-weighted distance, and give 0.08 eV to phonons, so the emission peaks at 0.51 eV. They relax too little within the cell for the phonons' energy to be told from noise, but by a classical estimate the band is 0.15 eV wide at half its height at 300 K. As it came, that energy is 18 meV, for a Huang–Rhys factor of 4.5, which is only for information. The two states' parabolas cross 0.80 eV up, which is the classical barrier to capture without light. Any error in DD-RSH-CAM's gap passes into these energies. With so little relaxation the barrier can't be told from noise either. This hybrid's light, as it's calculated here, wasn't checked against measurement.", "Each layer's mean position in its plane was held, since in a supercell one defect can make whole layers slide, as it couldn't in a large crystal. That near the conduction-band bottom, and at so high a charge, (−1/−2) may not lie in the gap at all, given the error of the correction for the cell's size.", "The search can miss holes that are trapped on separate anions, and the hybrid was given a further start for them only where its notes say so, on one choice of atoms. So a state with several holes may lie lower than any here, by some tenths of an eV or more, which would move or add levels on the valence band's side."]}, "run_times": ["HSE06 single point, with a search for lower states, in our DFT code (54 atoms): 388 s on 8 vCPUs (AMD EPYC).", "HSE06 relaxation, with a search for lower states, in our DFT code, 9 runs (54 atoms): 198 to 8,636 s each on 8 vCPUs (AMD EPYC, Intel Xeon).", "HSE06 band edges of the host in our DFT code (6 atoms): 5 s on 16 vCPUs (AMD EPYC).", "HSE06 relaxation of the host's own cell in our DFT code (6 atoms): 12 s on 8 vCPUs (AMD EPYC).", "HSE06 band edges of the host in our DFT code (6 atoms): 23 s on 8 vCPUs (Intel Xeon).", "DD-RSH-CAM single point, with a search for lower states, in our DFT code, 2 runs (54 atoms): 519 to 1,560 s each on 8 vCPUs (AMD EPYC, Intel Xeon).", "DD-RSH-CAM relaxation, with a search for lower states, in our DFT code, 9 runs (54 atoms): 305 to 8,877 s each on 8 vCPUs (AMD EPYC, Intel Xeon).", "DD-RSH-CAM band edges of the host in our DFT code (6 atoms): 8 s on 16 vCPUs (AMD EPYC).", "DD-RSH-CAM relaxation of the host's own cell in our DFT code (6 atoms): 12 s on 8 vCPUs (AMD EPYC).", "DD-RSH-CAM band edges of the host in our DFT code (6 atoms): 22 s on 8 vCPUs (Intel Xeon).", "HSE06 single point, with a search for lower states, in our DFT code (54 atoms): 12 s on one H100.", "HSE06 single point of a reference in our DFT code, 2 runs (1 to 4 atoms): 9 to 11 s each on 8 vCPUs (AMD EPYC).", "r²SCAN+rVV10 single point, with a search for lower states, in our DFT code, 5 runs (54 atoms): 138 to 411 s each on 8 vCPUs (AMD EPYC, Intel Xeon).", "r²SCAN+rVV10 single point of a reference in our DFT code, 2 runs (1 to 4 atoms): 4 to 10 s each on 8 vCPUs (AMD EPYC, Intel Xeon).", "G₀W₀ of the host in our DFT code (6 atoms): 19 s on 16 vCPUs (AMD EPYC).", "G₀W₀ of a doped supercell in our DFT code (54 atoms): 537 s on 16 vCPUs (Intel Xeon)."]}